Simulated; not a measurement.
{"formula": "K3Cu2O4", "space_group": "Cmcm", "property": "magnetic ordering temperature, exchange couplings and magnons", "method": {"name": "r²SCAN fit to collinear orders' energies, with a classical Monte Carlo", "program": "The DFT code and UppASD 6.0.2", "known_error": "Our tests had too few crystals with such spins to give its error."}, "notes": ["The couplings are from the energies of collinear orders, with the relaxed crystal held. 14 runs were made, in cells of up to 36 atoms. The k-meshes have 32 to 64 points.", "This fit gave KCuF₃ five times its measured temperature, so with spins on Cu its temperatures may be far too high.", "The Curie–Weiss temperature is much rougher than an ordering temperature, and can have the wrong sign where couplings compete.", "A coupling's neighbours are the number of such pairs that an atom of its first site has, on average.", "With the same couplings, quantum spins S would have mean-field and Curie–Weiss temperatures (S + 1)/S times as large as these classical ones.", "An element's sites are numbered as they come in the structure.", "The remaining notes are on the crystal's structure and ground state.", "r²SCAN can choose the wrong magnetic order, or give one to a crystal that really has none."], "caution": "Some of these results are doubtful; see the notes after them.", "structure": {"cell": {"a": 6.084, "b": 8.984, "c": 10.823}, "sites": [["K", "4c", 0, 0.304, 0.25], ["K", "8f", 0, 0.3474, 0.5678], ["Cu", "4a", 0, 0, 0], ["Cu", "4c", 0, 0.9361, 0.25], ["O", "16h", 0.2047, 0.0641, 0.6128]], "relaxed_in": "r²SCAN", "starting_structure": "a calculated one from the Materials Project"}, "values": {"neel_temperature_K": 10, "mean_field_temperature_K": 34, "curie_weiss_temperature_K": -35, "model_keeps_the_order": true, "magnon_bandwidth_meV": 17, "fastest_magnon_speed_km_per_s": 13, "mean_spins_with_what_they_induce_μB": {"Cu2": 1.0}, "chief_couplings": [{"pair": "Cu2–Cu2", "distance_Å": 5.53, "neighbours": 2, "spins": "opposed", "J_meV": -3.75}, {"pair": "Cu2–Cu2", "distance_Å": 6.08, "neighbours": 2, "spins": "opposed", "J_meV": -0.66}, {"pair": "Cu2–Cu2", "distance_Å": 8.22, "neighbours": 4, "spins": "parallel", "J_meV": -0.03}]}, "ground_state": {"method": "r²SCAN", "program": "dft", "energy_above_hull_meV_per_atom": 0, "magnetic_order": "antiferromagnetic"}, "notes_on_the_results": {"notes": ["They are fitted to E = −Σ J e·e over pairs of unit vectors, so a positive J favours parallel spins. There are 5 couplings, out to 8.2 Å, which take in those of longer bonds. Of the couplings, 2 are too small to tell from none, and taken as none. The fit misses the energies by 0.03 meV per spin, where those energies span 8.8 meV per spin.", "All of one atom's couplings add up to: Cu2 +8.69 meV. In such a sum each counts as positive where it favours this order. In the model, parallel spins lie 8.8 meV per spin above this order, with the structure held.", "In the model this order is stable against every small turn, so no spiral, canting or other order lies lower.", "In one direction its order has next to no stiffness, since its layers or chains are hardly coupled or since couplings cancel, and a lone layer or chain of such spins never quite orders. So the Monte Carlo's figure is only an estimate: the temperature at which the order spreads across the finite sample that was simulated, or across one of its layers. Whether and where the real crystal orders would depend on its anisotropy and on quantum fluctuations, which are left out.", "The magnons are from linear spin-wave theory without anisotropy. The long waves' speed in the slowest direction couldn't be settled.", "The remaining notes are on the crystal's structure and ground state.", "Without a U, the gap in r²SCAN of a compound with moments on an open d shell can be several times too narrow."]}, "run_times": {"this_property": ["r²SCAN single point, 12 runs (36 atoms, spin-polarised): from 13 s (45 k-points) to 57 s (32 k-points) on 16 vCPUs, summing to 5.1 min.", "r²SCAN single point, 2 runs (18 atoms, 64 k-points, spin-polarised): 39 to 56 s each on 4 vCPUs (AMD EPYC).", "UppASD, classical Heisenberg Monte Carlo temperature scan with the model's ground state and spin waves (4 spins and 16 couplings per cell, supercells of some thousands of spins): 20 s on 16 vCPUs (Intel Xeon).", "Together these used 94 vCPU-minutes."]}}